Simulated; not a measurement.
{"formula": "SrMgB2O5", "space_group": "P2_1/c", "property": "lattice thermal conductivity", "of": {"temperature_K": 600}, "method": {"name": "the phonons' Boltzmann equation with three-phonon, four-phonon and isotope scattering, and wave-like tunnelling between branches, on forces from r²SCAN", "program": "The DFT code, phono3py 4.13 and FourPhonon 1.3, with our own scripts for the force constants", "known_error": "In our test of r²SCAN near 300 K on 7 crystals with such strongly damped phonons, it was typically a factor of 1.4 from the measured value, and mostly too low."}, "notes": ["The crystal is taken as perfectly ordered, and any mixing of its elements on one kind of site, as in a solid solution, would usually lower the conductivity, and greatly if their masses differ widely.", "The conductivity is a mean over directions, for the perfect lattice as it is at 0 K, whether or not that survives to this temperature.", "The force constants were fitted to the forces in 70 randomly displaced supercells, with Born charges found by perturbation theory with r²SCAN.", "The strongest bonds set the cubic forces' share, which says little of a loosely held atom.", "The carriers' medians are weighted by the heat that each mode carries, and that of the free path needn't be the product of the other two. These medians follow whichever modes still carry the heat, so more scattering can raise them.", "Branches are counted from the lowest at each wavevector.", "The phonons' mesh has 147 wavevectors, and a listed mode's share of the heat is that of all its equivalent wavevectors together. The modes nearest Γ also stand for the longer waves that the mesh misses, so their shares, and those of the lowest frequencies, depend on the mesh. The four-phonon rates are sampled at random, so the lifetime and share of a mode that is scattered mostly that way can be far off.", "Tunnelling between branches is in the conductivity, and is left out of the shares of the heat and of the medians.", "The grains' walls are taken to scatter every phonon. The values by axis within one grain have the bulk crystal's tunnelling.", "Wavevectors q are in the reciprocal axes of the conventional cell.", "The remaining notes are on the crystal's structure and ground state.", "The gap in r²SCAN is typically 20 to 30% too narrow, by our tests."], "caution": "Some of these results are doubtful; see the notes after them.", "structure": {"cell": {"a": 6.466, "b": 5.333, "c": 12.036, "beta": 102.59}, "sites": [["Sr", "4e", 0.1852, 0.1097, 0.1905], ["Mg", "4e", 0.347, 0.5857, 0.3945], ["B", "4e", 0.183, 0.0904, 0.4325], ["B", "4e", 0.3558, 0.6334, 0.1172], ["O", "4e", 0.1281, 0.1817, 0.8845], ["O", "4e", 0.1514, 0.6226, 0.8699], ["O", "4e", 0.2849, 0.082, 0.5493], ["O", "4e", 0.3774, 0.6036, 0.2303], ["O", "4e", 0.3978, 0.6493, 0.5666]], "relaxed_in": "r²SCAN", "starting_structure": "a calculated one from the Materials Project"}, "values": {"conductivity_W_per_m_K": 1.5, "conductivity_by_axis_W_per_m_K": {"a": 1.1, "b": 1.8, "c": 1.7}, "isotopically_pure_conductivity_W_per_m_K": 1.6, "conductivity_in_100_nm_grains_W_per_m_K": 1.4, "conductivity_by_axis_within_one_100_nm_grain_W_per_m_K": {"a": 1.0, "b": 1.7, "c": 1.6}, "frequency_below_which_heat_is_carried_in_100_nm_grains_cm-1": {"50%": 66, "90%": 333}, "percent_of_heat_by_the_lowest_three_branches_in_100_nm_grains": 60, "lattice_thermal_diffusivity_mm2_per_s": 0.5, "isochoric_heat_capacity_MJ_per_m3_K": 3.09, "heat_carriers": {"median_free_path_nm": 7.0, "median_speed_km_per_s": 2.8, "median_lifetime_ps": 2.3, "percent_of_heat_capacity_that_carries_half_the_heat": 0.48}, "frequency_below_which_heat_is_carried_cm-1": {"50%": 65, "90%": 300}, "percent_of_heat_by_frequency_cm-1": {"0 to 100": 74, "100 to 200": 9, "200 to 300": 7, "300 to 400": 3, "400 to 500": 2, "500 to 600": 0, "600 to 700": 0, "over 700": 5}, "percent_of_heat_by_branch": {"1": 22, "2": 27, "3": 15, "4": 6, "5": 3, "6": 2, "7 to 108": 26}, "modes_that_carry_the_most_heat": [{"branch": 2, "at": "q = (1/7, 0, 0)", "equivalent_wavevectors": 2, "frequency_cm-1": 23, "speed_km_per_s": 3.8, "lifetime_ps": 16, "percent_of_heat": 6.0}, {"branch": 3, "at": "q = (0, 1/7, 0)", "equivalent_wavevectors": 2, "frequency_cm-1": 65, "speed_km_per_s": 6.2, "lifetime_ps": 3.8, "percent_of_heat": 4.7}, {"branch": 2, "at": "q = (1/7, 1/7, 0)", "equivalent_wavevectors": 4, "frequency_cm-1": 46, "speed_km_per_s": 4.1, "lifetime_ps": 4.5, "percent_of_heat": 3.9}, {"branch": 3, "at": "q = (1/7, 1/7, 0)", "equivalent_wavevectors": 4, "frequency_cm-1": 66, "speed_km_per_s": 5.4, "lifetime_ps": 2.4, "percent_of_heat": 3.6}, {"branch": 2, "at": "q = (0, 1/7, 0)", "equivalent_wavevectors": 2, "frequency_cm-1": 39, "speed_km_per_s": 4.0, "lifetime_ps": 6.0, "percent_of_heat": 3.1}, {"branch": 3, "at": "q = (1/7, 0, 0)", "equivalent_wavevectors": 2, "frequency_cm-1": 38, "speed_km_per_s": 4.8, "lifetime_ps": 4.2, "percent_of_heat": 2.5}, {"branch": 1, "at": "q = (1/7, 0, −1/3)", "equivalent_wavevectors": 2, "frequency_cm-1": 37, "speed_km_per_s": 3.4, "lifetime_ps": 6.6, "percent_of_heat": 2.4}, {"branch": 1, "at": "q = (1/7, 1/7, 0)", "equivalent_wavevectors": 4, "frequency_cm-1": 38, "speed_km_per_s": 3.7, "lifetime_ps": 3.4, "percent_of_heat": 2.4}], "heat_capacity_weighted_anharmonic_linewidth_percent_of_frequency": 5.5, "cubic_forces_at_classical_thermal_displacements_percent_of_harmonic": 19, "four_phonon_percent_of_heat_carrying_phonons_scattering": 24, "tunnelling_percent_of_conductivity": 46}, "ground_state": {"method": "r²SCAN", "program": "dft", "energy_above_hull_meV_per_atom": 0, "magnetic_order": "none"}, "notes_on_the_results": {"notes": ["The conductivity would be 19% higher without four-phonon scattering, and unchanged in the relaxation-time approximation.", "Our own correction for the longest sound waves, which phono3py's mesh samples poorly, gives 10% of the conductivity.", "Tunnelling isn't calculated again for the mean values without four-phonon scattering, with one isotope of each element and in grains, but is held at 0.70 W/(m K).", "By the fitted force constants, the lowest optical mode at Γ is 70 cm⁻¹, moving the atoms mostly along a, with 55% of its kinetic energy on Sr, 25% on O and 15% on Mg; and the lowest mode of the waves that double the cell, at q = (0, 0, 1/2), is 38 cm⁻¹, moving the atoms mostly along a, with 42% of its kinetic energy on Sr, 37% on O and 12% on Mg. Under 40 cm⁻¹ the fit can be off by tens of cm⁻¹, and can hide a weak instability.", "At 600 K its phonons are strongly damped. Heat then also shifts their frequencies, which is left out, and can change the value by a third or more.", "A separate calculation of its harmonic spectrum, by frozen waves, found no imaginary mode at its own wavevectors."]}, "run_times": {"this_property": ["Drawing of randomly displaced supercells: 4 s on 4 vCPUs (Intel Xeon).", "r²SCAN single point, 74 runs: from 8 s (108 atoms, 2 k-points) to 63 s (180 atoms, 6 k-points) on 16 vCPUs, summing to 21 min.", "r²SCAN DFPT permittivity and Born charges with their ground state (36 atoms, 24 k-points, further k-points of its own for the field's response): 32 s on 16 vCPUs (AMD EPYC).", "phono3py and FourPhonon, phonon Boltzmann transport with three-phonon scattering and randomly sampled four-phonon processes, after a fit of force constants to given forces (36 atoms, 147 three-phonon q-points): 14 min on 16 vCPUs (AMD EPYC).", "Together these used 9.4 vCPU-hours."]}}